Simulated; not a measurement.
{"material": "amorphous Mg₀.₈Si₀.₂O₁.₀₃N₀.₁₁ on 4H-SiC", "family": "amorphous insulators on GaN and silicon carbide", "design": {"channel": "4H-SiC", "host": "Mg", "guest": "Si", "share": 0.2, "nitrogen": 0.1}, "what": "one periodic stack of amorphous Mg₀.₈Si₀.₂O₁.₀₃N₀.₁₁ and 4H-SiC(0001), with two interfaces", "formula": "Mg44C120H24N8O66Si131", "method": "Quenched from the melt with the learned potential PET-MAD, and partly relaxed in r²SCAN with the channel's inner planes held. The barriers use this stack's line-up, HSE06 edges for the channel, and dielectric-dependent PBE0 edges for the vibrating glass. The channel is two mirrored halves, whose backs are capped with hydrogen and face each other across a gap.", "check_against_measurements": {"summary": "Barriers for holes were compared with 18 photoemission values from three groups, mostly of simple oxides on GaN. A change of insulator within one group's values was 0.63 eV off, against 1.03 eV for predicting no change, but among the metal oxides alone it was hardly better than predicting no change. Barriers for electrons failed the same check (1.6 eV off, no better than no change), and oxynitrides, the interface's own dipole and the other properties are unchecked.", "properties": {"barrier for holes": {"bar": "missed, with an error in a change of 0.63 eV, where 0.5 was allowed and predicting no change gives 1.03", "least_change_taken_as_resolved": "0.65 eV"}}, "failed": {"barrier for electrons": "an error in a change of 1.63 eV, against a bar of 0.50 and 1.60 for predicting no change"}}, "known_limit": "Against 12 measured cases on GaN and SiC, ten of this method's conduction edges were within about 0.8 eV, as often high as low. MgO's was about 3 eV too low, and that of an oxide of Al and Ti 1.5 eV too high. So a change in the barrier for electrons between insulators was no better than predicting none.", "caveats": ["By our own rule, a cell is partly crystallised if its cations' strongest Bragg peak is over half a perfect crystal's. Glassy ones have 0.15 to 0.4 of it, and some lie between.", "The hybrid's gaps of these glasses can miss those of real films by about 2 eV either way. Silica's is 9.9 eV against a measured 8.9 (Afanas'ev and Stesmans, 2000), and MgO's barriers on GaN are 2.3 eV for holes and 0.1 for electrons, against a measured 1.2 and 2.8 (Supardan and colleagues, 2019)."], "why_null": "On GaN, this method put the conduction edge about 3 eV too low for MgO, and 1.5 eV too high for an oxide of Al and Ti, so it gives no barrier for electrons for insulators like those.", "quench_ps": 14.4, "partly_crystallised": false, "strongest_bragg_peak_of_the_cations": 0.306, "barriers_ev": {"electrons": null, "holes": 1.441}, "r2scan_gap_at_one_k_point_ev": 0.928, "largest_force_left_ev_angstrom": 0.149, "structure_from_learned_potential": {"lattice_angstrom": [[9.228, 5.328, 0.0], [-9.228, 5.328, 0.0], [0.0, 0.0, 45.251]], "sites_fractional": [["Si", 0.997, 0.5032, 0.6052], ["Si", 0.1638, 0.8345, 0.6059], ["Si", 0.9996, 0.9998, 0.6068], ["Si", 0.1729, 0.3477, 0.6068], ["Si", 0.3349, 0.6718, 0.603], ["Si", 0.3347, 0.17, 0.5983], ["Si", 0.4972, 0.5057, 0.6052], ["Si", 0.6702, 0.8395, 0.6064], ["Si", 0.5065, 0.0085, 0.6067], ["Si", 0.672, 0.3393, 0.6057], ["Si", 0.8299, 0.663, 0.605], ["Si", 0.8351, 0.1705, 0.6077], ["C", 0.1654, 0.6695, 0.5915], ["C", 0.3342, 0.0019, 0.5921], ["C", 0.1678, 0.1732, 0.5937], ["C", 0.3336, 0.5048, 0.5901], ["C", 0.5026, 0.84, 0.5919], ["C", 0.5023, 0.3374, 0.5925], ["C", 0.6667, 0.6696, 0.5918], ["C", 0.8367, 0.0056, 0.5922], ["C", 0.67, 0.1719, 0.5923], ["C", 0.8332, 0.5015, 0.5901], ["C", 0.9983, 0.8336, 0.5921], ["C", 0.0019, 0.3371, 0.593], ["Si", 0.1657, 0.6667, 0.5498], ["Si", 0.3336, 0.9997, 0.5494], ["Si", 0.166, 0.1679, 0.5498], ["Si", 0.3331, 0.5009, 0.5492], ["Si", 0.5011, 0.8349, 0.55], ["Si", 0.5012, 0.3345, 0.5494], ["Si", 0.6668, 0.6677, 0.5501], ["Si", 0.8336, 0.0008, 0.5505], ["Si", 0.6678, 0.1674, 0.5503], ["Si", 0.8335, 0.5001, 0.5493], ["Si", 0.9989, 0.8327, 0.5502], ["Si", 0.0001, 0.3339, 0.5505], ["C", 0.1667, 0.5, 0.5362], ["C", 0.3333, 0.8333, 0.5362], ["C", 0.1667, 1.0, 0.5362], ["C", 0.3333, 0.3333, 0.5362], ["C", 0.5, 0.6667, 0.5362], ["C", 0.5, 0.1667, 0.5362], ["C", 0.6667, 0.5, 0.5362], ["C", 0.8333, 0.8333, 0.5362], ["C", 0.6667, 1.0, 0.5362], ["C", 0.8333, 0.3333, 0.5362], ["C", 0.0, 0.6667, 0.5362], ["C", 0.0, 0.1667, 0.5362], ["Si", 0.1667, 0.5, 0.4943], ["Si", 0.3333, 0.8333, 0.4943], ["Si", 0.1667, 1.0, 0.4943], ["Si", 0.3333, 0.3333, 0.4943], ["Si", 0.5, 0.6667, 0.4943], ["Si", 0.5, 0.1667, 0.4943], ["Si", 0.6667, 0.5, 0.4943], ["Si", 0.8333, 0.8333, 0.4943], ["Si", 0.6667, 1.0, 0.4943], ["Si", 0.8333, 0.3333, 0.4943], ["Si", 0.0, 0.6667, 0.4943], ["Si", 0.0, 0.1667, 0.4943], ["C", 0.1667, 0.6667, 0.4804], ["C", 0.3333, 0.0, 0.4804], ["C", 0.1667, 0.1667, 0.4804], ["C", 0.3333, 0.5, 0.4804], ["C", 0.5, 0.8333, 0.4804], ["C", 0.5, 0.3333, 0.4804], ["C", 0.6667, 0.6667, 0.4804], ["C", 0.8333, 0.0, 0.4804], ["C", 0.6667, 0.1667, 0.4804], ["C", 0.8333, 0.5, 0.4804], ["C", 0.0, 0.8333, 0.4804], ["C", 0.0, 0.3333, 0.4804], ["Si", 0.1667, 0.6667, 0.4387], ["Si", 0.3333, 0.0, 0.4387], ["Si", 0.1667, 0.1667, 0.4387], ["Si", 0.3333, 0.5, 0.4387], ["Si", 0.5, 0.8333, 0.4387], ["Si", 0.5, 0.3333, 0.4387], ["Si", 0.6667, 0.6667, 0.4387], ["Si", 0.8333, 0.0, 0.4387], ["Si", 0.6667, 0.1667, 0.4387], ["Si", 0.8333, 0.5, 0.4387], ["Si", 0.0, 0.8333, 0.4387], ["Si", 0.0, 0.3333, 0.4387], ["C", 1.0, 0.5, 0.4249], ["C", 0.1667, 0.8333, 0.4249], ["C", 0.0, 0.0, 0.4249], ["C", 0.1667, 0.3333, 0.4249], ["C", 0.3333, 0.6667, 0.4249], ["C", 0.3333, 0.1667, 0.4249], ["C", 0.5, 0.5, 0.4249], ["C", 0.6667, 0.8333, 0.4249], ["C", 0.5, 1.0, 0.4249], ["C", 0.6667, 0.3333, 0.4249], ["C", 0.8333, 0.6667, 0.4249], ["C", 0.8333, 0.1667, 0.4249], ["Si", 1.0, 0.5, 0.383], ["Si", 0.1667, 0.8333, 0.383], ["Si", 0.0, 0.0, 0.383], ["Si", 0.1667, 0.3333, 0.383], ["Si", 0.3333, 0.6667, 0.383], ["Si", 0.3333, 0.1667, 0.383], ["Si", 0.5, 0.5, 0.383], ["Si", 0.6667, 0.8333, 0.383], ["Si", 0.5, 1.0, 0.383], ["Si", 0.6667, 0.3333, 0.383], ["Si", 0.8333, 0.6667, 0.383], ["Si", 0.8333, 0.1667, 0.383], ["C", 0.1667, 0.6667, 0.3691], ["C", 0.3333, 0.0, 0.3691], ["C", 0.1667, 0.1667, 0.3691], ["C", 0.3333, 0.5, 0.3691], ["C", 0.5, 0.8333, 0.3691], ["C", 0.5, 0.3333, 0.3691], ["C", 0.6667, 0.6667, 0.3691], ["C", 0.8333, 0.0, 0.3691], ["C", 0.6667, 0.1667, 0.3691], ["C", 0.8333, 0.5, 0.3691], ["C", 0.0, 0.8333, 0.3691], ["C", 0.0, 0.3333, 0.3691], ["H", 0.1667, 0.6667, 0.3455], ["H", 0.3333, 0.0, 0.3455], ["H", 0.1667, 0.1667, 0.3455], ["H", 0.3333, 0.5, 0.3455], ["H", 0.5, 0.8333, 0.3455], ["H", 0.5, 0.3333, 0.3455], ["H", 0.6667, 0.6667, 0.3455], ["H", 0.8333, 0.0, 0.3455], ["H", 0.6667, 0.1667, 0.3455], ["H", 0.8333, 0.5, 0.3455], ["H", 0.0, 0.8333, 0.3455], ["H", 0.0, 0.3333, 0.3455], ["Si", 0.0003, 0.505, 0.001], ["Si", 0.1653, 0.8361, 0.9998], ["Si", 0.9931, 0.9988, 0.9999], ["Si", 0.1653, 0.3342, 0.9987], ["Si", 0.3335, 0.6644, 0.0011], ["Si", 0.3333, 0.1687, 0.0009], ["Si", 0.4973, 0.4983, 0.9979], ["Si", 0.6656, 0.8331, 0.9979], ["Si", 0.4978, 0.9986, 0.0], ["Si", 0.6677, 0.3334, 0.0001], ["Si", 0.834, 0.6671, 0.0007], ["Si", 0.8304, 0.1644, 0.9997], ["C", 0.1672, 0.669, 0.0138], ["C", 0.3319, 0.0006, 0.0139], ["C", 0.1641, 0.1668, 0.0131], ["C", 0.3322, 0.4978, 0.0139], ["C", 0.4998, 0.8327, 0.0135], ["C", 0.501, 0.3349, 0.0133], ["C", 0.665, 0.6658, 0.0122], ["C", 0.8289, 0.9987, 0.0138], ["C", 0.6649, 0.1657, 0.0139], ["C", 0.8329, 0.5, 0.0143], ["C", 0.999, 0.8348, 0.0142], ["C", 0.9986, 0.3353, 0.0127], ["Si", 0.1667, 0.6671, 0.0559], ["Si", 0.3328, 0.9999, 0.0557], ["Si", 0.1662, 0.1668, 0.0554], ["Si", 0.3333, 0.4993, 0.0555], ["Si", 0.5005, 0.8334, 0.0555], ["Si", 0.5003, 0.334, 0.0555], ["Si", 0.6661, 0.6666, 0.0549], ["Si", 0.8321, 0.9993, 0.0555], ["Si", 0.6662, 0.1662, 0.0556], ["Si", 0.8332, 0.4998, 0.056], ["Si", 1.0, 0.8339, 0.0558], ["Si", 0.9999, 0.3339, 0.0553], ["C", 0.1667, 0.5, 0.0694], ["C", 0.3333, 0.8333, 0.0694], ["C", 0.1667, 1.0, 0.0694], ["C", 0.3333, 0.3333, 0.0694], ["C", 0.5, 0.6667, 0.0694], ["C", 0.5, 0.1667, 0.0694], ["C", 0.6667, 0.5, 0.0694], ["C", 0.8333, 0.8333, 0.0694], ["C", 0.6667, 1.0, 0.0694], ["C", 0.8333, 0.3333, 0.0694], ["C", 0.0, 0.6667, 0.0694], ["C", 0.0, 0.1667, 0.0694], ["Si", 0.1667, 0.5, 0.1113], ["Si", 0.3333, 0.8333, 0.1113], ["Si", 0.1667, 1.0, 0.1113], ["Si", 0.3333, 0.3333, 0.1113], ["Si", 0.5, 0.6667, 0.1113], ["Si", 0.5, 0.1667, 0.1113], ["Si", 0.6667, 0.5, 0.1113], ["Si", 0.8333, 0.8333, 0.1113], ["Si", 0.6667, 1.0, 0.1113], ["Si", 0.8333, 0.3333, 0.1113], ["Si", 0.0, 0.6667, 0.1113], ["Si", 0.0, 0.1667, 0.1113], ["C", 0.1667, 0.6667, 0.1252], ["C", 0.3333, 0.0, 0.1252], ["C", 0.1667, 0.1667, 0.1252], ["C", 0.3333, 0.5, 0.1252], ["C", 0.5, 0.8333, 0.1252], ["C", 0.5, 0.3333, 0.1252], ["C", 0.6667, 0.6667, 0.1252], ["C", 0.8333, 0.0, 0.1252], ["C", 0.6667, 0.1667, 0.1252], ["C", 0.8333, 0.5, 0.1252], ["C", 0.0, 0.8333, 0.1252], ["C", 0.0, 0.3333, 0.1252], ["Si", 0.1667, 0.6667, 0.1669], ["Si", 0.3333, 0.0, 0.1669], ["Si", 0.1667, 0.1667, 0.1669], ["Si", 0.3333, 0.5, 0.1669], ["Si", 0.5, 0.8333, 0.1669], ["Si", 0.5, 0.3333, 0.1669], ["Si", 0.6667, 0.6667, 0.1669], ["Si", 0.8333, 0.0, 0.1669], ["Si", 0.6667, 0.1667, 0.1669], ["Si", 0.8333, 0.5, 0.1669], ["Si", 0.0, 0.8333, 0.1669], ["Si", 0.0, 0.3333, 0.1669], ["C", 1.0, 0.5, 0.1807], ["C", 0.1667, 0.8333, 0.1807], ["C", 0.0, 0.0, 0.1807], ["C", 0.1667, 0.3333, 0.1807], ["C", 0.3333, 0.6667, 0.1807], ["C", 0.3333, 0.1667, 0.1807], ["C", 0.5, 0.5, 0.1807], ["C", 0.6667, 0.8333, 0.1807], ["C", 0.5, 1.0, 0.1807], ["C", 0.6667, 0.3333, 0.1807], ["C", 0.8333, 0.6667, 0.1807], ["C", 0.8333, 0.1667, 0.1807], ["Si", 1.0, 0.5, 0.2226], ["Si", 0.1667, 0.8333, 0.2226], ["Si", 0.0, 0.0, 0.2226], ["Si", 0.1667, 0.3333, 0.2226], ["Si", 0.3333, 0.6667, 0.2226], ["Si", 0.3333, 0.1667, 0.2226], ["Si", 0.5, 0.5, 0.2226], ["Si", 0.6667, 0.8333, 0.2226], ["Si", 0.5, 1.0, 0.2226], ["Si", 0.6667, 0.3333, 0.2226], ["Si", 0.8333, 0.6667, 0.2226], ["Si", 0.8333, 0.1667, 0.2226], ["C", 0.1667, 0.6667, 0.2365], ["C", 0.3333, 0.0, 0.2365], ["C", 0.1667, 0.1667, 0.2365], ["C", 0.3333, 0.5, 0.2365], ["C", 0.5, 0.8333, 0.2365], ["C", 0.5, 0.3333, 0.2365], ["C", 0.6667, 0.6667, 0.2365], ["C", 0.8333, 0.0, 0.2365], ["C", 0.6667, 0.1667, 0.2365], ["C", 0.8333, 0.5, 0.2365], ["C", 0.0, 0.8333, 0.2365], ["C", 0.0, 0.3333, 0.2365], ["H", 0.1667, 0.6667, 0.2601], ["H", 0.3333, 0.0, 0.2601], ["H", 0.1667, 0.1667, 0.2601], ["H", 0.3333, 0.5, 0.2601], ["H", 0.5, 0.8333, 0.2601], ["H", 0.5, 0.3333, 0.2601], ["H", 0.6667, 0.6667, 0.2601], ["H", 0.8333, 0.0, 0.2601], ["H", 0.6667, 0.1667, 0.2601], ["H", 0.8333, 0.5, 0.2601], ["H", 0.0, 0.8333, 0.2601], ["H", 0.0, 0.3333, 0.2601], ["N", 0.8129, 0.6282, 0.794], ["Mg", 0.9649, 0.5884, 0.7308], ["Mg", 0.6485, 0.1735, 0.6741], ["O", 0.7018, 0.1142, 0.7154], ["Mg", 0.9985, 0.3435, 0.6725], ["Mg", 0.768, 0.4455, 0.8307], ["O", 0.3943, 0.7374, 0.7977], ["N", 0.5171, 0.5702, 0.7848], ["O", 0.8424, 0.611, 0.8591], ["Mg", 0.1509, 0.014, 0.9464], ["Mg", 0.3375, 0.8243, 0.9432], ["O", 0.95, 0.4843, 0.8111], ["O", 0.9811, 0.9958, 0.9639], ["O", 0.1713, 0.8392, 0.6416], ["N", 0.8329, 0.0415, 0.8924], ["N", 0.2722, 0.8598, 0.8744], ["O", 0.6568, 0.1613, 0.7788], ["Si", 0.303, 0.4767, 0.8735], ["O", 0.4835, 0.4937, 0.9617], ["Mg", 0.0557, 0.1253, 0.7882], ["Mg", 0.6447, 0.5844, 0.8678], ["O", 0.8498, 0.2005, 0.8315], ["Mg", 0.3876, 0.3261, 0.8271], ["Mg", 0.2149, 0.0076, 0.8268], ["O", 0.4862, 0.9965, 0.9639], ["O", 0.971, 0.046, 0.7484], ["O", 0.975, 0.4994, 0.6416], ["Si", 0.3039, 0.7339, 0.889], ["Mg", 0.6091, 0.1062, 0.8227], ["O", 0.4769, 0.5067, 0.6401], ["Mg", 0.8793, 0.7855, 0.8312], ["O", 0.4874, 0.1772, 0.701], ["O", 0.5368, 0.8045, 0.7469], ["N", 0.307, 0.6293, 0.8604], ["Mg", 0.8385, 0.3269, 0.9448], ["N", 0.0938, 0.6782, 0.7657], ["Mg", 0.5059, 0.17, 0.9459], ["O", 0.8316, 0.1637, 0.9636], ["O", 0.1926, 0.6549, 0.9161], ["O", 0.6747, 0.3288, 0.9637], ["Mg", 0.3594, 0.6885, 0.7148], ["O", 0.6157, 0.4012, 0.7523], ["Si", 0.8099, 0.6854, 0.7034], ["Mg", 0.1267, 0.1294, 0.7167], ["Mg", 0.716, 0.2946, 0.7322], ["O", 0.5783, 0.3738, 0.8084], ["O", 0.5056, 0.0171, 0.6426], ["Mg", 0.3642, 0.8385, 0.8358], ["O", 0.3366, 0.1711, 0.9641], ["O", 0.178, 0.5291, 0.6868], ["O", 0.3847, 0.9985, 0.8096], ["O", 0.1567, 0.3261, 0.8635], ["O", 0.3627, 0.8756, 0.7011], ["O", 0.3333, 0.6601, 0.9647], ["O", 0.9001, 0.9455, 0.8061], ["Mg", 0.28, 0.8502, 0.778], ["Mg", 0.5776, 0.0028, 0.7477], ["O", 0.076, 0.7826, 0.8187], ["Mg", 0.3404, 0.8445, 0.6596], ["O", 0.4841, 0.1412, 0.9047], ["O", 0.835, 0.1723, 0.6439], ["O", 0.918, 0.3805, 0.7456], ["Mg", 0.0459, 0.8709, 0.6698], ["Mg", 0.2748, 0.0437, 0.8866], ["O", 0.8153, 0.3794, 0.6876], ["O", 0.5795, 0.9289, 0.842], ["O", 0.4409, 0.6192, 0.6851], ["Mg", 0.8283, 0.0074, 0.9387], ["Mg", 0.8578, 0.0114, 0.6666], ["O", 0.4414, 0.4905, 0.8534], ["Si", 0.3512, 0.0187, 0.7125], ["Mg", 0.4538, 0.1756, 0.7804], ["O", 0.8193, 0.6327, 0.641], ["Mg", 0.495, 0.3709, 0.7145], ["O", 0.0012, 0.5233, 0.9621], ["Mg", 0.0514, 0.7673, 0.8723], ["Mg", 0.822, 0.5063, 0.8966], ["O", 0.856, 0.7048, 0.737], ["Mg", 0.8992, 0.1705, 0.7292], ["Mg", 0.5014, 0.6858, 0.8304], ["O", 0.6623, 0.2593, 0.8562], ["Si", 0.9855, 0.6446, 0.7955], ["Mg", 0.6207, 0.6665, 0.6645], ["O", 0.33, 0.6712, 0.6395], ["O", 0.6933, 0.7685, 0.8518], ["Si", 0.6387, 0.5056, 0.7823], ["O", 0.1667, 0.3409, 0.9625], ["O", 0.8765, 0.3674, 0.9047], ["O", 0.2669, 0.1789, 0.7974], ["O", 0.6798, 0.8463, 0.6419], ["Mg", 0.049, 0.1125, 0.8835], ["O", 0.9347, 0.6477, 0.688], ["O", 0.6638, 0.8325, 0.9614], ["Mg", 0.6314, 0.8854, 0.882], ["O", 0.4635, 0.7958, 0.9089], ["Si", 0.2995, 0.537, 0.6637], ["O", 0.9641, 0.6892, 0.914], ["O", 0.3066, 0.287, 0.731], ["O", 0.3285, 0.4782, 0.9097], ["O", 0.1988, 0.1374, 0.9128], ["Mg", 0.0609, 0.3706, 0.8304], ["Mg", 0.8684, 0.8466, 0.7665], ["N", 0.0957, 0.3295, 0.7887], ["O", 0.3824, 0.0132, 0.7485], ["Si", 0.0014, 0.6826, 0.9481], ["Si", 0.8381, 0.4997, 0.6613], ["O", 0.0073, 0.9963, 0.6421], ["O", 0.8549, 0.6625, 0.9648], ["O", 0.3065, 0.5639, 0.7502], ["O", 0.6575, 0.5457, 0.6942], ["O", 0.9956, 0.177, 0.6928], ["Si", 0.5376, 0.2578, 0.8781], ["Mg", 0.8701, 0.2829, 0.7882], ["Si", 0.4494, 0.6733, 0.7704], ["Mg", 0.287, 0.3715, 0.7666], ["Mg", 0.1121, 0.4973, 0.7661], ["Mg", 0.3149, 0.322, 0.9377], ["O", 0.6085, 0.4202, 0.8923], ["O", 0.6876, 0.3559, 0.6418], ["Mg", 0.4948, 0.6659, 0.9411], ["Mg", 0.1747, 0.4981, 0.9388], ["Mg", 0.8155, 0.213, 0.8767], ["O", 0.8346, 0.8285, 0.6867], ["Mg", 0.7948, 0.9902, 0.8365], ["N", 0.1559, 0.83, 0.961], ["O", 0.1931, 0.9924, 0.7017], ["O", 0.0774, 0.9642, 0.8609], ["O", 0.391, 0.2004, 0.8579], ["O", 0.1882, 0.3844, 0.6431]]}, "structure_after_r2scan": {"lattice_angstrom": [[9.228, 5.328, 0.0], [-9.228, 5.328, 0.0], [0.0, 0.0, 45.251]], "sites_fractional": [["Si", 0.9956, 0.5012, 0.6059], ["Si", 0.1643, 0.8331, 0.6059], ["Si", 0.9996, 0.9969, 0.6069], ["Si", 0.173, 0.3461, 0.6072], ["Si", 0.3333, 0.6685, 0.6039], ["Si", 0.335, 0.1685, 0.5988], ["Si", 0.4994, 0.5024, 0.6054], ["Si", 0.6691, 0.8353, 0.6069], ["Si", 0.5066, 0.0066, 0.6067], ["Si", 0.672, 0.3374, 0.6064], ["Si", 0.8315, 0.6617, 0.6053], ["Si", 0.8339, 0.1667, 0.6077], ["C", 0.1651, 0.6671, 0.5918], ["C", 0.3344, 0.0006, 0.592], ["C", 0.1676, 0.1718, 0.5939], ["C", 0.3344, 0.5033, 0.5907], ["C", 0.5013, 0.8366, 0.5924], ["C", 0.5029, 0.3348, 0.5921], ["C", 0.6679, 0.6679, 0.5918], ["C", 0.8357, 0.0024, 0.5925], ["C", 0.6701, 0.1704, 0.5924], ["C", 0.8328, 0.4996, 0.5903], ["C", 0.999, 0.832, 0.5919], ["C", 0.0016, 0.3352, 0.5934], ["Si", 0.1654, 0.6662, 0.5501], ["Si", 0.3337, 0.9995, 0.5495], ["Si", 0.1661, 0.1678, 0.55], ["Si", 0.3332, 0.5008, 0.5497], ["Si", 0.5009, 0.8341, 0.5504], ["Si", 0.5014, 0.3338, 0.5495], ["Si", 0.6671, 0.6675, 0.5503], ["Si", 0.8333, 0.9999, 0.5507], ["Si", 0.6679, 0.1673, 0.5506], ["Si", 0.8334, 0.4996, 0.5496], ["Si", 0.9988, 0.8322, 0.5503], ["Si", 0.0002, 0.3337, 0.5509], ["C", 0.1667, 0.5, 0.5362], ["C", 0.3333, 0.8333, 0.5362], ["C", 0.1667, 1.0, 0.5362], ["C", 0.3333, 0.3333, 0.5362], ["C", 0.5, 0.6667, 0.5362], ["C", 0.5, 0.1667, 0.5362], ["C", 0.6667, 0.5, 0.5362], ["C", 0.8333, 0.8333, 0.5362], ["C", 0.6667, 1.0, 0.5362], ["C", 0.8333, 0.3333, 0.5362], ["C", 0.0, 0.6667, 0.5362], ["C", 0.0, 0.1667, 0.5362], ["Si", 0.1667, 0.5, 0.4943], ["Si", 0.3333, 0.8333, 0.4943], ["Si", 0.1667, 1.0, 0.4943], ["Si", 0.3333, 0.3333, 0.4943], ["Si", 0.5, 0.6667, 0.4943], ["Si", 0.5, 0.1667, 0.4943], ["Si", 0.6667, 0.5, 0.4943], ["Si", 0.8333, 0.8333, 0.4943], ["Si", 0.6667, 1.0, 0.4943], ["Si", 0.8333, 0.3333, 0.4943], ["Si", 0.0, 0.6667, 0.4943], ["Si", 0.0, 0.1667, 0.4943], ["C", 0.1667, 0.6667, 0.4804], ["C", 0.3333, 0.0, 0.4804], ["C", 0.1667, 0.1667, 0.4804], ["C", 0.3333, 0.5, 0.4804], ["C", 0.5, 0.8333, 0.4804], ["C", 0.5, 0.3333, 0.4804], ["C", 0.6667, 0.6667, 0.4804], ["C", 0.8333, 0.0, 0.4804], ["C", 0.6667, 0.1667, 0.4804], ["C", 0.8333, 0.5, 0.4804], ["C", 0.0, 0.8333, 0.4804], ["C", 0.0, 0.3333, 0.4804], ["Si", 0.1667, 0.6667, 0.4387], ["Si", 0.3333, 0.0, 0.4387], ["Si", 0.1667, 0.1667, 0.4387], ["Si", 0.3333, 0.5, 0.4387], ["Si", 0.5, 0.8333, 0.4387], ["Si", 0.5, 0.3333, 0.4387], ["Si", 0.6667, 0.6667, 0.4387], ["Si", 0.8333, 0.0, 0.4387], ["Si", 0.6667, 0.1667, 0.4387], ["Si", 0.8333, 0.5, 0.4387], ["Si", 0.0, 0.8333, 0.4387], ["Si", 0.0, 0.3333, 0.4387], ["C", 1.0, 0.5, 0.4249], ["C", 0.1667, 0.8333, 0.4249], ["C", 0.0, 0.0, 0.4249], ["C", 0.1667, 0.3333, 0.4249], ["C", 0.3333, 0.6667, 0.4249], ["C", 0.3333, 0.1667, 0.4249], ["C", 0.5, 0.5, 0.4249], ["C", 0.6667, 0.8333, 0.4249], ["C", 0.5, 1.0, 0.4249], ["C", 0.6667, 0.3333, 0.4249], ["C", 0.8333, 0.6667, 0.4249], ["C", 0.8333, 0.1667, 0.4249], ["Si", 1.0, 0.5, 0.383], ["Si", 0.1667, 0.8333, 0.383], ["Si", 0.0, 0.0, 0.383], ["Si", 0.1667, 0.3333, 0.383], ["Si", 0.3333, 0.6667, 0.383], ["Si", 0.3333, 0.1667, 0.383], ["Si", 0.5, 0.5, 0.383], ["Si", 0.6667, 0.8333, 0.383], ["Si", 0.5, 1.0, 0.383], ["Si", 0.6667, 0.3333, 0.383], ["Si", 0.8333, 0.6667, 0.383], ["Si", 0.8333, 0.1667, 0.383], ["C", 0.1667, 0.6667, 0.3691], ["C", 0.3333, 0.0, 0.3691], ["C", 0.1667, 0.1667, 0.3691], ["C", 0.3333, 0.5, 0.3691], ["C", 0.5, 0.8333, 0.3691], ["C", 0.5, 0.3333, 0.3691], ["C", 0.6667, 0.6667, 0.3691], ["C", 0.8333, 0.0, 0.3691], ["C", 0.6667, 0.1667, 0.3691], ["C", 0.8333, 0.5, 0.3691], ["C", 0.0, 0.8333, 0.3691], ["C", 0.0, 0.3333, 0.3691], ["H", 0.1667, 0.6667, 0.3455], ["H", 0.3333, 0.0, 0.3455], ["H", 0.1667, 0.1667, 0.3455], ["H", 0.3333, 0.5, 0.3455], ["H", 0.5, 0.8333, 0.3455], ["H", 0.5, 0.3333, 0.3455], ["H", 0.6667, 0.6667, 0.3455], ["H", 0.8333, 0.0, 0.3455], ["H", 0.6667, 0.1667, 0.3455], ["H", 0.8333, 0.5, 0.3455], ["H", 0.0, 0.8333, 0.3455], ["H", 0.0, 0.3333, 0.3455], ["Si", 0.9999, 0.5027, 0.0011], ["Si", 0.1652, 0.8329, 0.9998], ["Si", 0.9947, 0.9976, 1.0], ["Si", 0.1652, 0.3326, 0.9983], ["Si", 0.3328, 0.6614, 0.0004], ["Si", 0.3338, 0.1668, 0.0011], ["Si", 0.4976, 0.4961, 0.9983], ["Si", 0.6652, 0.8304, 0.9979], ["Si", 0.4969, 0.9956, 0.9999], ["Si", 0.6678, 0.3312, 0.0002], ["Si", 0.8334, 0.6655, 0.001], ["Si", 0.8297, 0.1611, 0.9998], ["C", 0.1672, 0.6664, 0.0138], ["C", 0.3315, 0.9985, 0.014], ["C", 0.1647, 0.1659, 0.0132], ["C", 0.3318, 0.496, 0.0139], ["C", 0.4991, 0.8302, 0.0133], ["C", 0.5013, 0.3329, 0.0136], ["C", 0.665, 0.664, 0.0126], ["C", 0.8296, 0.9965, 0.0138], ["C", 0.6645, 0.1631, 0.0139], ["C", 0.8327, 0.4984, 0.0144], ["C", 0.9991, 0.8332, 0.0143], ["C", 0.9981, 0.3331, 0.0125], ["Si", 0.1668, 0.6667, 0.0557], ["Si", 0.3326, 0.9994, 0.0556], ["Si", 0.1663, 0.1668, 0.0552], ["Si", 0.3331, 0.499, 0.0553], ["Si", 0.5003, 0.8328, 0.0552], ["Si", 0.5004, 0.3336, 0.0554], ["Si", 0.666, 0.6663, 0.0549], ["Si", 0.832, 0.9988, 0.0554], ["Si", 0.666, 0.1656, 0.0555], ["Si", 0.833, 0.4993, 0.0559], ["Si", 0.0, 0.8337, 0.0557], ["Si", 0.9999, 0.3335, 0.0551], ["C", 0.1667, 0.5, 0.0694], ["C", 0.3333, 0.8333, 0.0694], ["C", 0.1667, 1.0, 0.0694], ["C", 0.3333, 0.3333, 0.0694], ["C", 0.5, 0.6667, 0.0694], ["C", 0.5, 0.1667, 0.0694], ["C", 0.6667, 0.5, 0.0694], ["C", 0.8333, 0.8333, 0.0694], ["C", 0.6667, 1.0, 0.0694], ["C", 0.8333, 0.3333, 0.0694], ["C", 0.0, 0.6667, 0.0694], ["C", 0.0, 0.1667, 0.0694], ["Si", 0.1667, 0.5, 0.1113], ["Si", 0.3333, 0.8333, 0.1113], ["Si", 0.1667, 1.0, 0.1113], ["Si", 0.3333, 0.3333, 0.1113], ["Si", 0.5, 0.6667, 0.1113], ["Si", 0.5, 0.1667, 0.1113], ["Si", 0.6667, 0.5, 0.1113], ["Si", 0.8333, 0.8333, 0.1113], ["Si", 0.6667, 1.0, 0.1113], ["Si", 0.8333, 0.3333, 0.1113], ["Si", 0.0, 0.6667, 0.1113], ["Si", 0.0, 0.1667, 0.1113], ["C", 0.1667, 0.6667, 0.1252], ["C", 0.3333, 0.0, 0.1252], ["C", 0.1667, 0.1667, 0.1252], ["C", 0.3333, 0.5, 0.1252], ["C", 0.5, 0.8333, 0.1252], ["C", 0.5, 0.3333, 0.1252], ["C", 0.6667, 0.6667, 0.1252], ["C", 0.8333, 0.0, 0.1252], ["C", 0.6667, 0.1667, 0.1252], ["C", 0.8333, 0.5, 0.1252], ["C", 0.0, 0.8333, 0.1252], ["C", 0.0, 0.3333, 0.1252], ["Si", 0.1667, 0.6667, 0.1669], ["Si", 0.3333, 0.0, 0.1669], ["Si", 0.1667, 0.1667, 0.1669], ["Si", 0.3333, 0.5, 0.1669], ["Si", 0.5, 0.8333, 0.1669], ["Si", 0.5, 0.3333, 0.1669], ["Si", 0.6667, 0.6667, 0.1669], ["Si", 0.8333, 0.0, 0.1669], ["Si", 0.6667, 0.1667, 0.1669], ["Si", 0.8333, 0.5, 0.1669], ["Si", 0.0, 0.8333, 0.1669], ["Si", 0.0, 0.3333, 0.1669], ["C", 1.0, 0.5, 0.1807], ["C", 0.1667, 0.8333, 0.1807], ["C", 0.0, 0.0, 0.1807], ["C", 0.1667, 0.3333, 0.1807], ["C", 0.3333, 0.6667, 0.1807], ["C", 0.3333, 0.1667, 0.1807], ["C", 0.5, 0.5, 0.1807], ["C", 0.6667, 0.8333, 0.1807], ["C", 0.5, 1.0, 0.1807], ["C", 0.6667, 0.3333, 0.1807], ["C", 0.8333, 0.6667, 0.1807], ["C", 0.8333, 0.1667, 0.1807], ["Si", 1.0, 0.5, 0.2226], ["Si", 0.1667, 0.8333, 0.2226], ["Si", 0.0, 0.0, 0.2226], ["Si", 0.1667, 0.3333, 0.2226], ["Si", 0.3333, 0.6667, 0.2226], ["Si", 0.3333, 0.1667, 0.2226], ["Si", 0.5, 0.5, 0.2226], ["Si", 0.6667, 0.8333, 0.2226], ["Si", 0.5, 1.0, 0.2226], ["Si", 0.6667, 0.3333, 0.2226], ["Si", 0.8333, 0.6667, 0.2226], ["Si", 0.8333, 0.1667, 0.2226], ["C", 0.1667, 0.6667, 0.2365], ["C", 0.3333, 0.0, 0.2365], ["C", 0.1667, 0.1667, 0.2365], ["C", 0.3333, 0.5, 0.2365], ["C", 0.5, 0.8333, 0.2365], ["C", 0.5, 0.3333, 0.2365], ["C", 0.6667, 0.6667, 0.2365], ["C", 0.8333, 0.0, 0.2365], ["C", 0.6667, 0.1667, 0.2365], ["C", 0.8333, 0.5, 0.2365], ["C", 0.0, 0.8333, 0.2365], ["C", 0.0, 0.3333, 0.2365], ["H", 0.1667, 0.6667, 0.2601], ["H", 0.3333, 0.0, 0.2601], ["H", 0.1667, 0.1667, 0.2601], ["H", 0.3333, 0.5, 0.2601], ["H", 0.5, 0.8333, 0.2601], ["H", 0.5, 0.3333, 0.2601], ["H", 0.6667, 0.6667, 0.2601], ["H", 0.8333, 0.0, 0.2601], ["H", 0.6667, 0.1667, 0.2601], ["H", 0.8333, 0.5, 0.2601], ["H", 0.0, 0.8333, 0.2601], ["H", 0.0, 0.3333, 0.2601], ["N", 0.8273, 0.6092, 0.793], ["Mg", 0.0209, 0.5423, 0.7174], ["Mg", 0.6518, 0.1673, 0.6748], ["O", 0.7064, 0.1063, 0.7153], ["Mg", 0.9888, 0.3244, 0.6702], ["Mg", 0.7986, 0.4474, 0.8267], ["O", 0.4163, 0.7186, 0.7994], ["N", 0.5326, 0.5553, 0.7839], ["O", 0.8742, 0.607, 0.8572], ["Mg", 0.1544, 0.008, 0.9461], ["Mg", 0.3387, 0.8167, 0.9423], ["O", 0.9818, 0.4843, 0.8057], ["O", 0.9875, 0.996, 0.9639], ["O", 0.1725, 0.8376, 0.6416], ["N", 0.8508, 0.0331, 0.8931], ["N", 0.2873, 0.853, 0.8706], ["O", 0.6853, 0.1601, 0.7782], ["Si", 0.3235, 0.4679, 0.8738], ["O", 0.4853, 0.4895, 0.9624], ["Mg", 0.081, 0.1165, 0.7875], ["Mg", 0.6743, 0.5807, 0.8683], ["O", 0.879, 0.1975, 0.8316], ["Mg", 0.4062, 0.3159, 0.8265], ["Mg", 0.2392, 0.9915, 0.8266], ["O", 0.4825, 0.991, 0.9639], ["O", 0.9856, 0.0473, 0.7476], ["O", 0.9714, 0.495, 0.6422], ["Si", 0.3193, 0.7286, 0.8869], ["Mg", 0.6328, 0.1059, 0.8221], ["O", 0.4865, 0.4958, 0.6401], ["Mg", 0.906, 0.7791, 0.8277], ["O", 0.4858, 0.1632, 0.6978], ["O", 0.5598, 0.8029, 0.7485], ["N", 0.3255, 0.6179, 0.8601], ["Mg", 0.8385, 0.3204, 0.945], ["N", 0.102, 0.6624, 0.7568], ["Mg", 0.5074, 0.1663, 0.9458], ["O", 0.8293, 0.157, 0.9638], ["O", 0.2027, 0.6544, 0.9136], ["O", 0.6758, 0.3246, 0.9639], ["Mg", 0.3914, 0.7019, 0.7172], ["O", 0.6245, 0.3818, 0.7512], ["Si", 0.8107, 0.6734, 0.705], ["Mg", 0.1369, 0.1257, 0.7151], ["Mg", 0.7405, 0.2899, 0.7362], ["O", 0.5956, 0.3619, 0.8071], ["O", 0.5064, 0.0138, 0.6425], ["Mg", 0.3922, 0.8311, 0.8327], ["O", 0.3379, 0.168, 0.9644], ["O", 0.1584, 0.5188, 0.6882], ["O", 0.4097, 0.9901, 0.8071], ["O", 0.1786, 0.3152, 0.8641], ["O", 0.3705, 0.8672, 0.7011], ["O", 0.3314, 0.654, 0.9641], ["O", 0.9089, 0.9373, 0.8042], ["Mg", 0.2638, 0.8519, 0.7753], ["Mg", 0.5874, 0.9979, 0.7489], ["O", 0.1012, 0.7897, 0.8073], ["Mg", 0.3415, 0.8459, 0.6596], ["O", 0.5124, 0.1384, 0.9045], ["O", 0.8316, 0.1639, 0.644], ["O", 0.9456, 0.355, 0.7439], ["Mg", 0.042, 0.8603, 0.6698], ["Mg", 0.3036, 0.0415, 0.8858], ["O", 0.8278, 0.3779, 0.6884], ["O", 0.6037, 0.9317, 0.8423], ["O", 0.4293, 0.6027, 0.6853], ["Mg", 0.8326, 0.0023, 0.9393], ["Mg", 0.8547, 0.9973, 0.6666], ["O", 0.4643, 0.4787, 0.8548], ["Si", 0.3563, 0.0104, 0.7116], ["Mg", 0.4705, 0.1702, 0.7802], ["O", 0.8269, 0.6341, 0.6412], ["Mg", 0.5065, 0.353, 0.7129], ["O", 0.9988, 0.5208, 0.9623], ["Mg", 0.0665, 0.7658, 0.8752], ["Mg", 0.8544, 0.493, 0.8933], ["O", 0.8062, 0.6919, 0.739], ["Mg", 0.9071, 0.1598, 0.7276], ["Mg", 0.5185, 0.6642, 0.8303], ["O", 0.6981, 0.2647, 0.8567], ["Si", 0.9993, 0.6358, 0.7876], ["Mg", 0.6189, 0.654, 0.6649], ["O", 0.3237, 0.6661, 0.6408], ["O", 0.7123, 0.7596, 0.8511], ["Si", 0.6552, 0.4938, 0.7804], ["O", 0.1663, 0.3378, 0.962], ["O", 0.9194, 0.3652, 0.9066], ["O", 0.285, 0.1604, 0.798], ["O", 0.6759, 0.8369, 0.6425], ["Mg", 0.0655, 0.0996, 0.8826], ["O", 0.9421, 0.6456, 0.6898], ["O", 0.6639, 0.8273, 0.9616], ["Mg", 0.6476, 0.8801, 0.8816], ["O", 0.4747, 0.792, 0.908], ["Si", 0.2834, 0.5324, 0.6655], ["O", 0.965, 0.6768, 0.9143], ["O", 0.3188, 0.2792, 0.7295], ["O", 0.3404, 0.473, 0.9102], ["O", 0.2171, 0.1271, 0.9118], ["Mg", 0.0927, 0.3649, 0.8302], ["Mg", 0.8603, 0.8535, 0.7642], ["N", 0.1275, 0.3234, 0.7893], ["O", 0.3933, 0.012, 0.7474], ["Si", 0.9981, 0.6772, 0.9488], ["Si", 0.8321, 0.4972, 0.6628], ["O", 0.0058, 0.9894, 0.6422], ["O", 0.8544, 0.6624, 0.965], ["O", 0.3276, 0.5626, 0.75], ["O", 0.6721, 0.5266, 0.6906], ["O", 0.9996, 0.1659, 0.691], ["Si", 0.5676, 0.256, 0.8778], ["Mg", 0.9016, 0.2684, 0.7879], ["Si", 0.4698, 0.6643, 0.771], ["Mg", 0.3089, 0.3693, 0.765], ["Mg", 0.133, 0.4916, 0.7679], ["Mg", 0.3179, 0.3179, 0.9385], ["O", 0.6405, 0.417, 0.8927], ["O", 0.6878, 0.3533, 0.6427], ["Mg", 0.494, 0.6574, 0.9405], ["Mg", 0.161, 0.4834, 0.9351], ["Mg", 0.8468, 0.209, 0.8768], ["O", 0.8325, 0.8142, 0.6867], ["Mg", 0.8123, 0.9804, 0.8361], ["N", 0.155, 0.8235, 0.9609], ["O", 0.1959, 0.9802, 0.7015], ["O", 0.0909, 0.9518, 0.8587], ["O", 0.4219, 0.1958, 0.8574], ["O", 0.1864, 0.3825, 0.644]]}, "definitions": "The barrier for holes is the channel's valence edge less the insulator's, and that for electrons is the insulator's conduction edge less the channel's. By our own rule, the glass's valence edge passes over one filled level for every 20 anions, which in oxides usually puts it 0.2 to 0.7 eV under the highest, and with nitrogen can put it further. Its conduction edge passes over up to as many empty levels that are spread over fewer than ten atoms.", "run_times": ["r²SCAN and HSE06 on the channel's crystal (8 atoms): 8 s on 16 vCPUs (Intel Xeon).", "melt, quench and vibrations of the glass with PET-MAD, 6 runs (129 atoms): 1,455 to 1,826 s each on 4 vCPUs (Intel Xeon).", "r²SCAN relaxation of the glass in the DFT code, 6 runs (129 atoms): 192 to 346 s each on 16 vCPUs (Intel Xeon).", "levels of the glass in the DFT code, once with HSE06 and twice with dielectric-dependent PBE0, 6 runs (129 atoms): 408 to 715 s each on 16 vCPUs (Intel Xeon).", "melt and quench of the insulator on the channel with PET-MAD, 10 runs (297 atoms): 570 to 1,697 s each on 16 vCPUs (AMD EPYC, Intel Xeon).", "r²SCAN relaxation of the stack in the DFT code, 10 runs (393 atoms): 175 to 640 s each on 16 vCPUs (Intel Xeon)."]}